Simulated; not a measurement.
{"formula": "KBiZnTe3", "space_group": "P2_1/m", "property": "orbital make-up of the electronic states", "method": {"name": "r²SCAN+rVV10, with Löwdin's projections of the states", "program": "our DFT code", "known_error": "In our tests on 61 crystals, our DFT code and VASP agreed within 0.05 eV on a centre and 1 point on a share nine times in ten, but another choice of orbitals often changes a share by 10 to 60% of itself, and typically moves a centre by 0.1 eV, or by 0.3 for an early metal's d and 0.7 for a metal's p."}, "notes": ["Our DFT code projects the states on free atoms' orbitals, made orthogonal by Löwdin's method, and our own script averages over energy, so counts and shares are approximate.", "A shell's centre is the mean energy of the middle 80% of its filled states, over all its element's atoms, and its marks are the means around their 10% and 90% points. Its count includes its share of the bonds, so a formally empty shell has one too.", "In our tests against measurement (in arXiv:1505.05245 and arXiv:2007.11150), r²SCAN put the d states of Zn and Cd 1.6 to 3.2 eV too high.", "Energies are from the valence-band top, and states are counted down to −17 eV. A shell may have gaps between its marks, so its centre is a mean and needn't be a level. Weight in a distant band can pull a mark far out, and the centre too.", "The shares of the highest filled and the lowest empty state are means over any states that are degenerate with them. Those within 0.3 eV can differ, since a flatter band nearby can outweigh that state.", "The rest of the states lies in shells that aren't named, such as most elements' outer s, or in no orbital, as between the atoms. At the lowest empty state it is so large that the named shells are a poor description. Most metals' empty p shells aren't projected on, so their neighbours' counts and shares take in part of that weight.", "These states are calculated without spin–orbit coupling, which would split Bi 6p and Te 5p.", "The remaining notes are on the crystal's structure and ground state.", "Without spin–orbit coupling, the gap in r²SCAN+rVV10 of a compound of Pb, Bi or Po can be far wider than the real one, as it is in PbTe and Bi₂Te₃.", "With spin–orbit coupling a gap in r²SCAN+rVV10 is usually too narrow, so it needn't be nearer the real one than the gap without."], "structure": {"cell": {"a": 9.713, "b": 4.408, "c": 10.122, "beta": 105.44}, "sites": [["K", "2e", 0.1949, 0.25, 0.2434], ["Bi", "2e", 0.668, 0.25, 0.1309], ["Zn", "2e", 0.0809, 0.25, 0.6059], ["Te", "2e", 0.1055, 0.25, 0.8714], ["Te", "2e", 0.5487, 0.25, 0.8273], ["Te", "2e", 0.7967, 0.25, 0.4715]], "relaxed_in": "r²SCAN+rVV10", "starting_structure": "a calculated one from the Alexandria database"}, "values": {"filled_shells": {"K 3p": {"electrons_per_atom": 6.0, "centre_eV": -13.88, "lower_mark_eV": -13.9, "upper_mark_eV": -13.8}, "Bi 6s": {"electrons_per_atom": 2.0, "centre_eV": -10.32, "lower_mark_eV": -12.4, "upper_mark_eV": -3.8}, "Bi 6p": {"electrons_per_atom": 2.5, "centre_eV": null, "lower_mark_eV": null, "upper_mark_eV": -1.6}, "Zn 3d": {"electrons_per_atom": 10.0, "centre_eV": -6.74, "lower_mark_eV": -6.9, "upper_mark_eV": -6.6}, "Te 5s": {"electrons_per_atom": 1.9, "centre_eV": -10.34, "lower_mark_eV": -11.6, "upper_mark_eV": -7.3}, "Te 5p": {"electrons_per_atom": 4.8, "centre_eV": -1.73, "lower_mark_eV": -4.1, "upper_mark_eV": -0.5}}, "shares_within_0.3_eV_of_the_valence_band_top_percent": {"Te 5p": 88, "Bi 6s": 7, "Bi 6p": 1, "Zn 3d": 1, "the rest": 3}, "shares_within_0.3_eV_of_the_conduction_band_bottom_percent": {"Bi 6p": 35, "Te 5p": 24, "Te 5s": 3, "the rest": 37}, "shares_of_the_highest_filled_state_percent": {"Te 5p": 87, "Bi 6s": 8, "Zn 3d": 1, "Bi 6p": 1, "the rest": 3}, "shares_of_the_lowest_empty_state_percent": {"Bi 6p": 31, "Te 5p": 27, "Te 5s": 1, "Bi 6s": 1, "the rest": 40}}, "ground_state": {"method": "r²SCAN+rVV10", "program": "our DFT code", "energy_above_hull_meV_per_atom": 29, "magnetic_order": "none"}, "notes_on_the_results": {"notes": ["Part of Bi 6p lies far down, among the s bands, which pull its lower mark down to −9.0 eV, and can pull its centre too, which comes out at −3.35 eV, so neither is given as a value.", "The highest energy at which K 3p holds most of the states is −13.83 eV, and the next band begins 1.05 eV above that."]}, "run_times": {"this_property": ["Our DFT code, r²SCAN+rVV10 single point with density of states (12 atoms, 54 k-points, 468-point k-mesh for the density of states): 67 s on 16 vCPUs (Intel Xeon)."]}}